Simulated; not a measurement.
{"formula": "Hf3NbZn4", "space_group": "P4/mmm", "property": "plasma frequency and Fermi velocity", "method": {"name": "r²SCAN", "program": "The DFT code and BoltzTraP2 26.3.1", "known_error": "In our tests on 28 metals, its plasma frequencies missed the measured ones by 13% in the median and were mostly too high, most of all in the magnets Fe and FeSn, at 1.7 and 2.6 times the measured."}, "notes": ["BoltzTraP2 interpolated the bands from 3318 irreducible k-points. The sums over the Fermi surface are at 300 K, without spin–orbit coupling. The plasma frequency is Drude's, unscreened. All electrons are taken to have one mean free path λ, which isn't calculated. Correlations that make electrons heavier are left out.", "These are the figures of the magnetic order that is given, and can change much with that order."], "caution": "The crystal's structure or ground state is in some doubt; see the notes after the results.", "values": {"plasma_frequency_eV": 1.8, "rms_fermi_velocity_1e5_m_per_s": 3.12, "resistivity_times_mean_free_path_1e-16_ohm_m2": 51.8, "lowest_plasma_frequency_eV": 1.7, "highest_plasma_frequency_eV": 1.97, "resistivity_times_mean_free_path_along_best_axis_1e-16_ohm_m2": 47.0, "resistivity_times_mean_free_path_along_worst_axis_1e-16_ohm_m2": 54.6}, "structure": {"cell": {"a": 3.336, "c": 12.397}, "sites": [["Hf", "1a", 0, 0, 0], ["Hf", "2g", 0, 0, 0.2579], ["Nb", "1b", 0, 0, 0.5], ["Zn", "2h", 0.5, 0.5, 0.1296], ["Zn", "2h", 0.5, 0.5, 0.3834]], "relaxed_in": "r²SCAN", "starting_structure": "a calculated one from the Alexandria database"}, "ground_state": {"method": "r²SCAN", "program": "dft", "energy_above_hull_meV_per_atom": 71, "magnetic_order": "antiferromagnetic"}, "notes_on_the_results": {"notes": ["The plasma frequency is 1.70 eV in the ab plane and 1.97 along c, with a root mean square of 1.80. On their own k-mesh, these sums have 0.22 states per eV and atom at the Fermi level.", "The resistivity times λ is 54.6 × 10⁻¹⁶ Ω m² in the ab plane and 47.0 along c, with a harmonic mean of 51.8.", "The remaining notes are on the crystal's structure and ground state.", "Only some starts reach its moments, and DFT often gives such a metal moments that the real one lacks, so this one's may not be real."]}, "run_times": {"this_property": ["r²SCAN single point with band energies, 16 runs (16 atoms, 512 k-points, spin-polarised): from 24 s (bands at 40 k-points) to 3.4 min (bands at 664 k-points) on 16 vCPUs, summing to 23 min.", "BoltzTraP2, band interpolation and Boltzmann transport, 5 runs (16 atoms): from 4 s (24 bands, 40 irreducible k-points) to 17 s (26 bands, 1,245 irreducible k-points) on 4 vCPUs (Intel Xeon), summing to 38 s.", "BoltzTraP2, band interpolation and Boltzmann transport (16 atoms, 26 bands, 3,318 irreducible k-points): 69 s on 32 vCPUs (Intel Xeon).", "Together these used 6.7 vCPU-hours."]}}